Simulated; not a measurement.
{"series": "On surfaces of ZrF₄, GaCl₃ hands one Cl to a metal atom, and leaves with one of the surface's halogen atoms", "what_changes": "the face or the site", "about": "These values are gathered from the members' own records, and the series may have further members that aren't given here. A pair of members is compared in the methods that have both. The methods disagree on it if two put it in opposite orders, each by more than any stated margin, and it's otherwise too close to tell if one is within that margin. Signs are counted likewise. A percentage is null where the mean size is within the margin. Agreement between methods doesn't show that they're right.", "quantities": [{"quantity": "the barrier from the lowest earlier minimum on the surface to the saddle, in eV", "methods_and_checks": ["A model of a step in thermal atomic layer etching. Materials and reagents are varied systematically, so this pair needn't be a known or workable etch. A star marks what is bound to the surface. Each gas is the one written molecule, though some would condense or form dimers, as those of Al and Ga do strongly. Plane-wave PAW DFT on slabs in the DFT code, with no zero-point terms. A learned potential proposed the structures, r²SCAN+rVV10 converged them, and any other method is a single point on those. This sort missed our check against the temperatures at which chlorosilanes begin to exchange Cl for F on fluoride powders, which tests only an order. Over 14 cases, the path's highest point over the free reagent in r²SCAN+rVV10 put 16 of 22 like pairs (73%) in the measured order, where the mark was 75% and chance gives 50%. No other reagent or sort of surface was tested. Si(CH₃)₄, which doesn't react, lay above SiCl₄ on 5 of the 5 fluorides that have both values, where the mark was 5 of 6. No single step's measured barrier was found. RPBE has no dispersion term, so can put a state that dispersion binds, as it does a large adsorbed molecule, far too high. The methods' agreement is therefore also counted without it. A search with twice the effort and another seed led DFT to a highest saddle or a product over 0.1 eV lower in 8 of 28 repeated cases (by up to 1.19 eV), and to another sort of outcome in 3. On bare oxides alone, it found a lower one in 4 of 7. "], "members": [{"member": "β-ZrF₄(-111)", "note": "F* + GaCl₃ → Cl* + GaFCl₂. Ga goes to a terminal F of the same Zr atom. The Ga–F bond is already made at the path's start, and its forming may have a barrier. In r²SCAN+rVV10 this path's own products lie 1.2 eV above the saddle. Its own record lists a doubt. It counts from the gas bound at another site.", "r²SCAN+rVV10": 0.62, "HSE06-D3(BJ)": 0.72, "rev-vdW-DF2": 0.65, "RPBE": 0.46, "ωB97M-V": 0.66}, {"member": "β-ZrF₄(100)", "note": "F* + GaCl₃ → Cl* + GaFCl₂. Ga goes to a terminal F of the same Zr atom. The Ga–F bond is already made at the path's start, and its forming may have a barrier. In r²SCAN+rVV10 this path's own products lie 1.5 eV above the saddle.", "r²SCAN+rVV10": 0.45, "HSE06-D3(BJ)": 0.53, "rev-vdW-DF2": 0.48, "RPBE": 0.56, "ωB97M-V": 0.48}], "agreement": {"margin": 0.03, "all methods but RPBE": {"on_each_member's_sign": {"agree": 2, "disagree": 0}, "on_each_pair's_order": {"agree": 1, "disagree": 0}}, "all methods": {"on_each_member's_sign": {"agree": 2, "disagree": 0}, "on_each_pair's_order": {"agree": 0, "disagree": 1}}, "HSE06-D3(BJ) against r²SCAN+rVV10": {"on_each_member's_sign": {"agree": 2, "disagree": 0}, "on_each_pair's_order": {"agree": 1, "disagree": 0}, "mean_difference": 0.09, "mean_absolute_difference_as_percent_of_the_mean_size": 16.8, "mean_absolute_difference_in_changes_between_members_as_percent_of_their_mean_size": 11.8}, "rev-vdW-DF2 against r²SCAN+rVV10": {"on_each_member's_sign": {"agree": 2, "disagree": 0}, "on_each_pair's_order": {"agree": 1, "disagree": 0}, "mean_difference": 0.03, "mean_absolute_difference_as_percent_of_the_mean_size": 5.6, "mean_absolute_difference_in_changes_between_members_as_percent_of_their_mean_size": 0.0}, "ωB97M-V against r²SCAN+rVV10": {"on_each_member's_sign": {"agree": 2, "disagree": 0}, "on_each_pair's_order": {"agree": 1, "disagree": 0}, "mean_difference": 0.035, "mean_absolute_difference_as_percent_of_the_mean_size": 6.5, "mean_absolute_difference_in_changes_between_members_as_percent_of_their_mean_size": 5.9}, "RPBE against r²SCAN+rVV10": {"on_each_member's_sign": {"agree": 2, "disagree": 0}, "on_each_pair's_order": {"agree": 0, "disagree": 1}, "mean_difference": -0.025, "mean_absolute_difference_as_percent_of_the_mean_size": 25.2, "mean_absolute_difference_in_changes_between_members_as_percent_of_their_mean_size": 158.8}}}, {"quantity": "the largest rise on the whole way from the reactants to the products, any desorption included, in eV", "methods_and_checks": ["A model of a step in thermal atomic layer etching. Materials and reagents are varied systematically, so this pair needn't be a known or workable etch. A star marks what is bound to the surface. Each gas is the one written molecule, though some would condense or form dimers, as those of Al and Ga do strongly. Plane-wave PAW DFT on slabs in the DFT code, with no zero-point terms. A learned potential proposed the structures, r²SCAN+rVV10 converged them, and any other method is a single point on those. This sort missed our check against the temperatures at which chlorosilanes begin to exchange Cl for F on fluoride powders, which tests only an order. Over 14 cases, the path's highest point over the free reagent in r²SCAN+rVV10 put 16 of 22 like pairs (73%) in the measured order, where the mark was 75% and chance gives 50%. No other reagent or sort of surface was tested. Si(CH₃)₄, which doesn't react, lay above SiCl₄ on 5 of the 5 fluorides that have both values, where the mark was 5 of 6. No single step's measured barrier was found. RPBE has no dispersion term, so can put a state that dispersion binds, as it does a large adsorbed molecule, far too high. The methods' agreement is therefore also counted without it. A search with twice the effort and another seed led DFT to a highest saddle or a product over 0.1 eV lower in 8 of 28 repeated cases (by up to 1.19 eV), and to another sort of outcome in 3. On bare oxides alone, it found a lower one in 4 of 7. "], "members": [{"member": "β-ZrF₄(-111)", "note": "F* + GaCl₃ → Cl* + GaFCl₂. Ga goes to a terminal F of the same Zr atom. The Ga–F bond is already made at the path's start, and its forming may have a barrier. In r²SCAN+rVV10 this path's own products lie 1.2 eV above the saddle. Its own record lists a doubt. It counts from the gas bound at another site.", "r²SCAN+rVV10": 1.8, "HSE06-D3(BJ)": 1.75, "rev-vdW-DF2": 1.42, "RPBE": 0.87, "ωB97M-V": 1.82}, {"member": "β-ZrF₄(100)", "note": "F* + GaCl₃ → Cl* + GaFCl₂. Ga goes to a terminal F of the same Zr atom. The Ga–F bond is already made at the path's start, and its forming may have a barrier. In r²SCAN+rVV10 this path's own products lie 1.5 eV above the saddle.", "r²SCAN+rVV10": 1.92, "HSE06-D3(BJ)": 1.82, "rev-vdW-DF2": 1.55, "RPBE": 0.72, "ωB97M-V": 1.93}], "agreement": {"margin": 0.03, "all methods but RPBE": {"on_each_member's_sign": {"agree": 2, "disagree": 0}, "on_each_pair's_order": {"agree": 1, "disagree": 0}}, "all methods": {"on_each_member's_sign": {"agree": 2, "disagree": 0}, "on_each_pair's_order": {"agree": 0, "disagree": 1}}, "HSE06-D3(BJ) against r²SCAN+rVV10": {"on_each_member's_sign": {"agree": 2, "disagree": 0}, "on_each_pair's_order": {"agree": 1, "disagree": 0}, "mean_difference": -0.075, "mean_absolute_difference_as_percent_of_the_mean_size": 4.0, "mean_absolute_difference_in_changes_between_members_as_percent_of_their_mean_size": 41.7}, "rev-vdW-DF2 against r²SCAN+rVV10": {"on_each_member's_sign": {"agree": 2, "disagree": 0}, "on_each_pair's_order": {"agree": 1, "disagree": 0}, "mean_difference": -0.375, "mean_absolute_difference_as_percent_of_the_mean_size": 20.2, "mean_absolute_difference_in_changes_between_members_as_percent_of_their_mean_size": 8.3}, "ωB97M-V against r²SCAN+rVV10": {"on_each_member's_sign": {"agree": 2, "disagree": 0}, "on_each_pair's_order": {"agree": 1, "disagree": 0}, "mean_difference": 0.015, "mean_absolute_difference_as_percent_of_the_mean_size": 0.8, "mean_absolute_difference_in_changes_between_members_as_percent_of_their_mean_size": 8.3}, "RPBE against r²SCAN+rVV10": {"on_each_member's_sign": {"agree": 2, "disagree": 0}, "on_each_pair's_order": {"agree": 0, "disagree": 1}, "mean_difference": -1.06, "mean_absolute_difference_as_percent_of_the_mean_size": 57.3, "mean_absolute_difference_in_changes_between_members_as_percent_of_their_mean_size": 225.0}}}, {"quantity": "the saddle's energy from the gas, in eV", "methods_and_checks": ["A model of a step in thermal atomic layer etching. Materials and reagents are varied systematically, so this pair needn't be a known or workable etch. A star marks what is bound to the surface. Each gas is the one written molecule, though some would condense or form dimers, as those of Al and Ga do strongly. Plane-wave PAW DFT on slabs in the DFT code, with no zero-point terms. A learned potential proposed the structures, r²SCAN+rVV10 converged them, and any other method is a single point on those. This sort missed our check against the temperatures at which chlorosilanes begin to exchange Cl for F on fluoride powders, which tests only an order. Over 14 cases, the path's highest point over the free reagent in r²SCAN+rVV10 put 16 of 22 like pairs (73%) in the measured order, where the mark was 75% and chance gives 50%. No other reagent or sort of surface was tested. Si(CH₃)₄, which doesn't react, lay above SiCl₄ on 5 of the 5 fluorides that have both values, where the mark was 5 of 6. No single step's measured barrier was found. RPBE has no dispersion term, so can put a state that dispersion binds, as it does a large adsorbed molecule, far too high. The methods' agreement is therefore also counted without it. A search with twice the effort and another seed led DFT to a highest saddle or a product over 0.1 eV lower in 8 of 28 repeated cases (by up to 1.19 eV), and to another sort of outcome in 3. On bare oxides alone, it found a lower one in 4 of 7. "], "members": [{"member": "β-ZrF₄(-111)", "note": "F* + GaCl₃ → Cl* + GaFCl₂. Ga goes to a terminal F of the same Zr atom. The Ga–F bond is already made at the path's start, and its forming may have a barrier. In r²SCAN+rVV10 this path's own products lie 1.2 eV above the saddle. Its own record lists a doubt.", "r²SCAN+rVV10": -0.56, "HSE06-D3(BJ)": -0.41, "rev-vdW-DF2": -0.14, "RPBE": 0.87, "ωB97M-V": -0.49}, {"member": "β-ZrF₄(100)", "note": "F* + GaCl₃ → Cl* + GaFCl₂. Ga goes to a terminal F of the same Zr atom. The Ga–F bond is already made at the path's start, and its forming may have a barrier. In r²SCAN+rVV10 this path's own products lie 1.5 eV above the saddle.", "r²SCAN+rVV10": -0.86, "HSE06-D3(BJ)": -0.69, "rev-vdW-DF2": -0.45, "RPBE": 0.68, "ωB97M-V": -0.81}], "agreement": {"margin": 0.03, "all methods but RPBE": {"on_each_member's_sign": {"agree": 2, "disagree": 0}, "on_each_pair's_order": {"agree": 1, "disagree": 0}}, "all methods": {"on_each_member's_sign": {"agree": 0, "disagree": 2}, "on_each_pair's_order": {"agree": 1, "disagree": 0}}, "HSE06-D3(BJ) against r²SCAN+rVV10": {"on_each_member's_sign": {"agree": 2, "disagree": 0}, "on_each_pair's_order": {"agree": 1, "disagree": 0}, "mean_difference": 0.16, "mean_absolute_difference_as_percent_of_the_mean_size": 22.5, "mean_absolute_difference_in_changes_between_members_as_percent_of_their_mean_size": 6.7}, "rev-vdW-DF2 against r²SCAN+rVV10": {"on_each_member's_sign": {"agree": 2, "disagree": 0}, "on_each_pair's_order": {"agree": 1, "disagree": 0}, "mean_difference": 0.415, "mean_absolute_difference_as_percent_of_the_mean_size": 58.5, "mean_absolute_difference_in_changes_between_members_as_percent_of_their_mean_size": 3.3}, "ωB97M-V against r²SCAN+rVV10": {"on_each_member's_sign": {"agree": 2, "disagree": 0}, "on_each_pair's_order": {"agree": 1, "disagree": 0}, "mean_difference": 0.06, "mean_absolute_difference_as_percent_of_the_mean_size": 8.5, "mean_absolute_difference_in_changes_between_members_as_percent_of_their_mean_size": 6.7}, "RPBE against r²SCAN+rVV10": {"on_each_member's_sign": {"agree": 0, "disagree": 2}, "on_each_pair's_order": {"agree": 1, "disagree": 0}, "mean_difference": 1.49, "mean_absolute_difference_as_percent_of_the_mean_size": 209.2, "mean_absolute_difference_in_changes_between_members_as_percent_of_their_mean_size": 36.7}}}, {"quantity": "the adsorption energy, in eV", "methods_and_checks": ["A model of a step in thermal atomic layer etching. Materials and reagents are varied systematically, so this pair needn't be a known or workable etch. A star marks what is bound to the surface. Each gas is the one written molecule, though some would condense or form dimers, as those of Al and Ga do strongly. Plane-wave PAW DFT on slabs in the DFT code, with no zero-point terms. A learned potential proposed the structures, r²SCAN+rVV10 converged them, and any other method is a single point on those. This sort missed our check against the temperatures at which chlorosilanes begin to exchange Cl for F on fluoride powders, which tests only an order. Over 14 cases, the path's highest point over the free reagent in r²SCAN+rVV10 put 16 of 22 like pairs (73%) in the measured order, where the mark was 75% and chance gives 50%. No other reagent or sort of surface was tested. Si(CH₃)₄, which doesn't react, lay above SiCl₄ on 5 of the 5 fluorides that have both values, where the mark was 5 of 6. No single step's measured barrier was found. RPBE has no dispersion term, so can put a state that dispersion binds, as it does a large adsorbed molecule, far too high. The methods' agreement is therefore also counted without it. A search with twice the effort and another seed led DFT to a highest saddle or a product over 0.1 eV lower in 8 of 28 repeated cases (by up to 1.19 eV), and to another sort of outcome in 3. On bare oxides alone, it found a lower one in 4 of 7. "], "members": [{"member": "β-ZrF₄(-111)", "note": "F* + GaCl₃ → Cl* + GaFCl₂. The gas is bound as an adduct, by its Ga to the surface's F. Its own record lists a doubt.", "r²SCAN+rVV10": -1.18, "HSE06-D3(BJ)": -1.13, "rev-vdW-DF2": -0.79, "RPBE": 0.41, "ωB97M-V": -1.16}, {"member": "β-ZrF₄(100)", "note": "F* + GaCl₃ → Cl* + GaFCl₂. The gas is bound as an adduct, by its Ga to the surface's F.", "r²SCAN+rVV10": -1.31, "HSE06-D3(BJ)": -1.22, "rev-vdW-DF2": -0.93, "RPBE": 0.12, "ωB97M-V": -1.29}], "agreement": {"margin": 0.03, "all methods but RPBE": {"on_each_member's_sign": {"agree": 2, "disagree": 0}, "on_each_pair's_order": {"agree": 1, "disagree": 0}}, "all methods": {"on_each_member's_sign": {"agree": 0, "disagree": 2}, "on_each_pair's_order": {"agree": 1, "disagree": 0}}, "HSE06-D3(BJ) against r²SCAN+rVV10": {"on_each_member's_sign": {"agree": 2, "disagree": 0}, "on_each_pair's_order": {"agree": 1, "disagree": 0}, "mean_difference": 0.07, "mean_absolute_difference_as_percent_of_the_mean_size": 5.6, "mean_absolute_difference_in_changes_between_members_as_percent_of_their_mean_size": 30.8}, "rev-vdW-DF2 against r²SCAN+rVV10": {"on_each_member's_sign": {"agree": 2, "disagree": 0}, "on_each_pair's_order": {"agree": 1, "disagree": 0}, "mean_difference": 0.385, "mean_absolute_difference_as_percent_of_the_mean_size": 30.9, "mean_absolute_difference_in_changes_between_members_as_percent_of_their_mean_size": 7.7}, "ωB97M-V against r²SCAN+rVV10": {"on_each_member's_sign": {"agree": 2, "disagree": 0}, "on_each_pair's_order": {"agree": 1, "disagree": 0}, "mean_difference": 0.02, "mean_absolute_difference_as_percent_of_the_mean_size": 1.6, "mean_absolute_difference_in_changes_between_members_as_percent_of_their_mean_size": 0.0}, "RPBE against r²SCAN+rVV10": {"on_each_member's_sign": {"agree": 0, "disagree": 2}, "on_each_pair's_order": {"agree": 1, "disagree": 0}, "mean_difference": 1.51, "mean_absolute_difference_as_percent_of_the_mean_size": 121.3, "mean_absolute_difference_in_changes_between_members_as_percent_of_their_mean_size": 123.1}}}, {"quantity": "the reaction energy, in eV", "methods_and_checks": ["A model of a step in thermal atomic layer etching. Materials and reagents are varied systematically, so this pair needn't be a known or workable etch. A star marks what is bound to the surface. Each gas is the one written molecule, though some would condense or form dimers, as those of Al and Ga do strongly. Plane-wave PAW DFT on slabs in the DFT code, with no zero-point terms. A learned potential proposed the structures, r²SCAN+rVV10 converged them, and any other method is a single point on those. This sort missed our check against the temperatures at which chlorosilanes begin to exchange Cl for F on fluoride powders, which tests only an order. Over 14 cases, the path's highest point over the free reagent in r²SCAN+rVV10 put 16 of 22 like pairs (73%) in the measured order, where the mark was 75% and chance gives 50%. No other reagent or sort of surface was tested. Si(CH₃)₄, which doesn't react, lay above SiCl₄ on 5 of the 5 fluorides that have both values, where the mark was 5 of 6. No single step's measured barrier was found. RPBE has no dispersion term, so can put a state that dispersion binds, as it does a large adsorbed molecule, far too high. The methods' agreement is therefore also counted without it. A search with twice the effort and another seed led DFT to a highest saddle or a product over 0.1 eV lower in 8 of 28 repeated cases (by up to 1.19 eV), and to another sort of outcome in 3. On bare oxides alone, it found a lower one in 4 of 7. "], "members": [{"member": "β-ZrF₄(-111)", "note": "F* + GaCl₃ → Cl* + GaFCl₂. Its own record lists a doubt.", "r²SCAN+rVV10": 0.62, "HSE06-D3(BJ)": 0.62, "rev-vdW-DF2": 0.63, "RPBE": 0.68, "ωB97M-V": 0.66}, {"member": "β-ZrF₄(100)", "note": "F* + GaCl₃ → Cl* + GaFCl₂.", "r²SCAN+rVV10": 0.61, "HSE06-D3(BJ)": 0.6, "rev-vdW-DF2": 0.62, "RPBE": 0.72, "ωB97M-V": 0.64}], "agreement": {"margin": 0.03, "all methods but RPBE": {"on_each_member's_sign": {"agree": 2, "disagree": 0}, "on_each_pair's_order": {"agree": 0, "disagree": 0, "too_close_to_tell": 1}}, "all methods": {"on_each_member's_sign": {"agree": 2, "disagree": 0}, "on_each_pair's_order": {"agree": 0, "disagree": 0, "too_close_to_tell": 1}}, "HSE06-D3(BJ) against r²SCAN+rVV10": {"on_each_member's_sign": {"agree": 2, "disagree": 0}, "on_each_pair's_order": {"agree": 0, "disagree": 0, "too_close_to_tell": 1}, "mean_difference": -0.005, "mean_absolute_difference_as_percent_of_the_mean_size": 0.8, "mean_absolute_difference_in_changes_between_members_as_percent_of_their_mean_size": null}, "rev-vdW-DF2 against r²SCAN+rVV10": {"on_each_member's_sign": {"agree": 2, "disagree": 0}, "on_each_pair's_order": {"agree": 0, "disagree": 0, "too_close_to_tell": 1}, "mean_difference": 0.01, "mean_absolute_difference_as_percent_of_the_mean_size": 1.6, "mean_absolute_difference_in_changes_between_members_as_percent_of_their_mean_size": null}, "ωB97M-V against r²SCAN+rVV10": {"on_each_member's_sign": {"agree": 2, "disagree": 0}, "on_each_pair's_order": {"agree": 0, "disagree": 0, "too_close_to_tell": 1}, "mean_difference": 0.035, "mean_absolute_difference_as_percent_of_the_mean_size": 5.7, "mean_absolute_difference_in_changes_between_members_as_percent_of_their_mean_size": null}, "RPBE against r²SCAN+rVV10": {"on_each_member's_sign": {"agree": 2, "disagree": 0}, "on_each_pair's_order": {"agree": 0, "disagree": 0, "too_close_to_tell": 1}, "mean_difference": 0.085, "mean_absolute_difference_as_percent_of_the_mean_size": 13.8, "mean_absolute_difference_in_changes_between_members_as_percent_of_their_mean_size": null}}}]}